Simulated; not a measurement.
{"formula": "HgZnS2", "space_group": "Pmc2_1", "property": "phonon spectrum", "method": {"name": "harmonic phonons by finite displacements in r²SCAN", "program": "The DFT code for the forces and phonopy 4.13 for the interpolation, with our own scripts for the force constants and sums", "known_error": "In our tests of r²SCAN on insulators without moments, the highest optical frequency at Γ, without any longitudinal shift, was typically 1.3% from the measured one (91 crystals) and the entropy at 298 K 1.2% (62), with nine in ten within about 6 and 4%, but one soft polar mode was 30% too low."}, "notes": ["The force constants are from frozen waves at 8 distinct wavevectors, on a superlattice that is at least 7 Å across.", "The LO–TO splitting is from Born charges and ε∞ found by perturbation theory with r²SCAN.", "The optical frequencies at Γ are without the shift of the longitudinal modes.", "On a superlattice under 10 Å across the displacements may be off by 5% or more, since it has few of the long waves on which they rest.", "The sums over the modes are given whether or not the crystal survives to each temperature, and leave out anharmonicity and thermal expansion.", "An instability between the calculated wavevectors could be missed, as could a weak one to a uniform strain.", "The Debye temperature is that of a Debye spectrum with the same mean frequency, and can lie far from the usual one, which rests on the sound waves.", "The dispersion's lines are in the reciprocal axes of the conventional cell, and run from Γ up to the wave that doubles the primitive cell. A point with * is interpolated, which is least sure for the lowest branches, and can make a real mode imaginary. At ζ = 0 the longitudinal modes have their shift for that direction. On a superlattice under 10 Å across, a low mode with * can be off by half or more, as one was in our test of HfVGe.", "Wavevectors q are in the reciprocal axes of the conventional cell.", "The values leave out spin–orbit coupling."], "caution": "The crystal's structure or ground state is in some doubt; see the notes after the results.", "structure": {"cell": {"a": 3.951, "b": 6.954, "c": 6.565}, "sites": [["Hg", "2a", 0, 0.1729, 0], ["Zn", "2b", 0.5, 0.3378, 0.4914], ["S", "2a", 0, 0.1808, 0.3885], ["S", "2b", 0.5, 0.3565, 0.847]], "relaxed_in": "r²SCAN", "starting_structure": "a calculated one from the Alexandria database"}, "values": {"has_imaginary_modes": false, "highest_frequency_cm-1": 332, "optical_frequencies_at_gamma_cm-1": [25, 32, 44, 53, 62, 71, 116, 149, 161, 208, 212, 223, 236, 248, 264, 266, 280, 290, 299, 323, 323], "highest_longitudinal_frequency_at_gamma_cm-1": 332, "frequencies_at_zone_boundary_cm-1": {"q = (0, 1/2, 0)": [24, 27, 30, 37, 54, 56, 65, 69, 85, 112, 143, 154, 213, 218, 227, 253, 269, 273, 274, 283, 288, 308, 321, 326], "q = (0, 0, 1/2)": [26, 26, 29, 29, 49, 49, 60, 60, 108, 108, 152, 152, 212, 212, 241, 241, 270, 270, 271, 271, 298, 298, 323, 323], "q = (1/2, 1/2, 1/2)": [28, 28, 41, 41, 46, 46, 83, 83, 151, 151, 161, 161, 250, 250, 261, 261, 266, 266, 293, 293, 297, 297, 311, 311], "q = (1/2, 1/2, 0)": [29, 29, 44, 44, 47, 52, 88, 90, 131, 152, 157, 158, 240, 240, 260, 264, 273, 273, 291, 294, 303, 304, 306, 313], "q = (1/2, 0, 1/2)": [29, 29, 49, 49, 51, 51, 88, 88, 148, 148, 157, 157, 245, 245, 273, 273, 280, 280, 290, 290, 292, 292, 311, 311], "q = (0, 1/2, 1/2)": [29, 29, 39, 39, 61, 61, 66, 66, 112, 112, 149, 149, 218, 218, 253, 253, 268, 268, 275, 275, 297, 297, 319, 319], "q = (1/2, 0, 0)": [33, 40, 47, 53, 56, 58, 90, 92, 129, 146, 155, 155, 242, 259, 266, 272, 277, 277, 291, 293, 300, 301, 309, 310]}, "dispersion_cm-1": {"(ζ, 0, 0)": {"ζ = 0": [0, 0, 0, 25, 32, 49, 53, 62, 71, 116, 149, 161, 213, 223, 236, 248, 253, 264, 266, 290, 299, 301, 323, 323], "ζ = 1/8*": [12, 18, 29, 35, 38, 50, 67, 74, 81, 117, 147, 159, 223, 225, 238, 251, 258, 266, 270, 289, 297, 302, 321, 322], "ζ = 1/4*": [26, 29, 36, 47, 50, 52, 80, 99, 103, 127, 143, 157, 231, 242, 248, 258, 268, 273, 279, 289, 293, 303, 317, 317], "ζ = 3/8*": [32, 36, 43, 50, 55, 58, 87, 96, 126, 142, 147, 155, 238, 253, 264, 265, 274, 281, 285, 291, 295, 302, 312, 312], "ζ = 1/2": [33, 40, 47, 53, 56, 58, 90, 92, 129, 146, 155, 155, 242, 259, 266, 272, 277, 277, 291, 293, 300, 301, 309, 310]}, "(0, ζ, 0)": {"ζ = 0": [0, 0, 0, 25, 32, 44, 53, 62, 71, 122, 149, 161, 208, 213, 223, 248, 262, 266, 280, 286, 290, 308, 323, 325], "ζ = 1/8*": [10, 10, 24, 25, 35, 45, 52, 63, 73, 121, 148, 160, 208, 213, 224, 251, 261, 266, 279, 286, 290, 307, 323, 325], "ζ = 1/4*": [18, 19, 26, 38, 47, 49, 52, 64, 78, 118, 146, 158, 210, 215, 225, 255, 261, 266, 277, 285, 290, 307, 322, 326], "ζ = 3/8*": [22, 26, 27, 39, 52, 54, 63, 64, 83, 114, 144, 155, 212, 217, 227, 254, 267, 269, 274, 284, 289, 307, 321, 326], "ζ = 1/2": [24, 27, 30, 37, 54, 56, 65, 69, 85, 112, 143, 154, 213, 218, 227, 253, 269, 273, 274, 283, 288, 308, 321, 326]}, "(0, 0, ζ)": {"ζ = 0": [0, 0, 0, 25, 33, 44, 53, 62, 75, 116, 149, 161, 208, 213, 236, 245, 264, 266, 280, 280, 294, 299, 323, 332], "ζ = 1/8*": [10, 11, 25, 27, 33, 46, 51, 63, 75, 118, 150, 159, 208, 213, 237, 245, 264, 266, 279, 279, 295, 299, 323, 331], "ζ = 1/4*": [19, 20, 26, 31, 47, 50, 50, 63, 77, 120, 151, 156, 209, 213, 238, 244, 265, 267, 277, 277, 295, 299, 322, 329], "ζ = 3/8*": [24, 27, 27, 30, 46, 53, 55, 63, 92, 118, 152, 153, 210, 213, 239, 242, 267, 268, 274, 274, 296, 299, 322, 326], "ζ = 1/2": [26, 26, 29, 29, 49, 49, 60, 60, 108, 108, 152, 152, 212, 212, 241, 241, 270, 270, 271, 271, 298, 298, 323, 323]}}, "density_of_states": {"bin_width_cm-1": 20, "percent_of_modes": [1, 12, 12, 3, 7, 2, 3, 10, 0, 0, 1, 5, 8, 14, 11, 9, 2]}, "mean_frequency_cm-1": 178, "mean_frequency_by_element_cm-1": {"Hg": 58, "Zn": 144, "S": 254}, "debye_temperature_of_the_mean_frequency_K": 341, "widest_gap_cm-1": 47, "branch_groups": [{"branches": 12, "range_cm-1": [0, 161], "kinetic_energy_percent": {"Hg": 48, "Zn": 40, "S": 12}}, {"branches": 12, "range_cm-1": [208, 332], "kinetic_energy_percent": {"S": 88}}], "zero_point_energy_meV_per_atom": 33.0, "vibrational_free_energy_meV_per_atom": {"50 K": 31, "100 K": 26, "200 K": 3, "298 K": -30, "600 K": -174, "1000 K": -424}, "vibrational_entropy_J_per_K_mol_atoms": {"50 K": 7.3, "100 K": 15.3, "200 K": 27.9, "298 K": 36.8, "600 K": 53.5, "1000 K": 66.0}, "isochoric_heat_capacity_J_per_K_mol_atoms": {"50 K": 8.6, "100 K": 14.8, "200 K": 21.1, "298 K": 23.0, "600 K": 24.4, "1000 K": 24.8}, "isochoric_specific_heat_at_298_K_J_per_g_K": 0.279, "mean_on_site_force_constant_N_per_m": {"Hg": 71, "Zn": 102, "S": 131}, "rms_displacement_along_one_axis_at_298_K_Å": {"Hg": 0.162, "Zn": 0.126, "S": 0.117}, "rms_displacement_along_one_axis_at_0_K_Å": {"Hg": 0.045, "Zn": 0.05, "S": 0.052}, "rms_displacement_by_axis_at_298_K_Å": {"Hg": {"a": 0.158, "b": 0.166, "c": 0.163}, "Zn": {"a": 0.125, "b": 0.129, "c": 0.126}, "S": {"a": 0.113, "b": 0.121, "c": 0.117}}}, "ground_state": {"method": "r²SCAN", "program": "dft", "energy_above_hull_meV_per_atom": 29, "magnetic_order": "none"}, "notes_on_the_results": {"notes": ["The zone's boundary is listed only where a wave doubles the cell. The softest mode there has 83% of its kinetic energy on Hg, and moves the atoms mostly along a. Hg moves furthest.", "The remaining notes are on the crystal's structure and ground state.", "Without spin–orbit coupling, a narrow gap in r²SCAN of a compound of Sb, Te, Hg or Tl can be too wide as well as too narrow."]}, "run_times": {"this_property": ["r²SCAN single point (8 atoms, 384 k-points): 28 s on 4 vCPUs (AMD EPYC).", "r²SCAN single point, 64 runs: from 13 s (8 atoms, 384 k-points) to 40 s (16 atoms, 192 k-points) on 16 vCPUs (AMD EPYC), summing to 26 min.", "r²SCAN DFPT permittivity and Born charges with their ground state (8 atoms, 128 k-points, 686-point k-mesh for the density and further k-points of its own for the field's response): 1.9 min on 16 vCPUs (AMD EPYC).", "phonopy, phonon spectrum and thermal properties from given force constants (8 atoms): 2 s on 4 vCPUs (AMD EPYC).", "phonopy, phonon density of states from given force constants (8 atoms): 2 s on 4 vCPUs (AMD EPYC).", "phonopy, phonon dispersion from given force constants (8 atoms): 2 s on 4 vCPUs (AMD EPYC).", "Together these used 7.5 vCPU-hours."]}}